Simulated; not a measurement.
{"formula": "LaSe2", "space_group": "P4bm", "property": "relaxed structure and formation energy", "method": {"name": "r²SCAN+rVV10", "program": "dft"}, "notes": ["A learned potential took the relaxation's first steps, and DFT finished it. No distortion of lower symmetry was looked for, except any that an order of spins or orbitals brings, so the crystal may be unstable against one.", "The hull is built from a list of measured and predicted phases of these elements, in the same method. Most of those were relaxed by a learned potential and then loosely by DFT, which in a few left the potential's cell as it was.", "A label such as La1 counts that element's sites, in the structure's order.", "The formation energy is relative to double hcp La and trigonal Se."], "caution": "Some of these results are doubtful; see the notes after them.", "values": {"formation_energy_eV_per_atom": -2.039, "energy_above_hull_meV_per_atom": 0, "cohesive_energy_eV_per_atom": 5.25, "band_gap_eV": 0.47, "gap_is_direct": false, "least_direct_gap_eV": 0.9, "density_g_per_cm3": 6.34, "volume_Å3_per_atom": 25.93, "magnetic_order": "none", "dimensions_of_bonding": 3, "is_polar": true, "nearest_neighbours_Å": {"Se–Se": 2.51, "La–Se": 2.96}, "neighbours": {"La1 and La3": "9 Se at 2.96 to 3.35 Å", "La2": "9 Se (3 at 3.07, 2 at 3.15 and 4 at 3.16 Å)", "Se1, Se2 and Se3": "5 La at 2.96 to 3.25 Å", "Se4": "1 Se at 2.51 Å and 4 La at 3.07 to 3.35 Å"}, "lowest_mixture_of_other_formulas": [{"formula": "La10Se19", "space_group": "P4_2/n", "share_of_atoms": 0.967, "formation_energy_eV_per_atom": -2.102, "structure_is_from": "the Materials Project"}, {"formula": "Se", "share_of_atoms": 0.033}], "energy_above_that_mixture_meV_per_atom": -7}, "measured": ["Measured on LaSe2 (P21/c): band gap 1.06 eV (film, optical transmission)."], "structure": {"cell": {"a": 8.51, "c": 8.592}, "sites": [["La", "2a", 0, 0, 0], ["La", "2b", 0.5, 0, 0.0032], ["La", "4c", 0.2375, 0.7375, 0.5545], ["Se", "2a", 0, 0, 0.6401], ["Se", "2b", 0.5, 0, 0.6455], ["Se", "4c", 0.2466, 0.7466, 0.9117], ["Se", "8d", 0.0379, 0.2535, 0.2759]], "relaxed_in": "r²SCAN+rVV10", "before_relaxation": {"source": "a guess, made by putting other elements into another crystal's structure, and relaxing or resizing it with learned potentials", "space_group": "P4bm", "cell": {"a": 8.538, "c": 8.651}, "sites": [["La", "2a", 0, 0, 0], ["La", "2b", 0.5, 0, 0.0023], ["La", "4c", 0.2377, 0.7377, 0.5543], ["Se", "2a", 0, 0, 0.6397], ["Se", "2b", 0.5, 0, 0.6446], ["Se", "4c", 0.2461, 0.7461, 0.9127], ["Se", "8d", 0.0375, 0.2538, 0.2764]]}}, "notes_on_the_results": {"notes": ["With a gap as narrow as this crystal's, r²SCAN+rVV10 can put the wrong valley lowest, as it does in Ge.", "Through its 9 Se, each La shares faces with 4 La, edges with 8 La, and corners with 4 La.", "Another structure of this formula, one from the Materials Project in space group P2_1/c, lies 4 meV per atom below the crystal, which counts as a tie, and has nearly the same volume.", "The relaxed crystal is itself among the listed phases, one built by analogy.", "No moments survive from a start with parallel spins.", "The band gap is indirect, from a point near k = (0.28, 0.28, 0.45) to Γ. The least direct gap lies at Γ. Here k is in the reciprocal axes of the conventional cell.", "In r²SCAN+rVV10, a gap as narrow as this crystal's is often half the real one, or less."], "on_the_method": {"known_error": "On compounds with a large volume per atom in our tests, it missed measured formation enthalpies by 0.06 eV per atom and volumes by 1.7% on average. Its competing phases and elements may have used any of our builds. Put on one zero, their energies agreed within 0.13 meV per atom in nine of ten, but about one magnetic run in fifty ended in another state."}}, "run_times": {"relaxation_and_ground_state": ["The learned potential PET-MAD, first guess at the structure, which DFT may not use (24 atoms): 13 s on 4 vCPUs (AMD EPYC).", "r²SCAN+rVV10 single point, 2 runs (24 atoms): 27 s (3×3×3 k-mesh, spin-polarised) and 44 s (128 k-points) on 16 vCPUs (Intel Xeon).", "r²SCAN+rVV10 single point (24 atoms, 54 k-points): 83 s on 4 vCPUs (Intel Xeon).", "r²SCAN+rVV10 relaxation (24 atoms, 36 k-points, 6 steps): 37 s on 16 vCPUs (Intel Xeon).", "r²SCAN+rVV10 single point with band energies, 3 runs (24 atoms, 36 k-points): from 23 s (bands at 47 k-points) to 28 s (bands at 29 k-points) on 16 vCPUs, summing to 77 s.", "Together these used 56 vCPU-minutes."]}}